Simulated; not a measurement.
{"step": "CH3CH2CH* → CH3CH2C* + H*", "face": "C49-TiSi₂(021)", "about": "Part of a network of reactions for the thermal atomic layer deposition of TiSi2 on itself. The slab was cut from the crystal at rev-vdW-DF2's lattice (a = 3.537, b = 13.585, c = 3.572 Å), and is 8.6 Å thick, with its lowest 56% of atoms held and Si outermost. In rev-vdW-DF2 it had the lowest surface energy, by only 0.1%, of 34 endings of 9 low-index faces that aren't polar, each in its smallest cell, at chemical potentials midway between those of the film's equilibria with its two neighbouring solids. In rev-vdW-DF2's tests of this slab with Cl, CO and an adatom, a finer k-mesh than the energies' moved an energy of adsorption by up to 0.010 eV (0.7%), a wider cell (where the site was the same) by 0.01 eV (0.8%), and more held layers by 0.04 eV (3.3%), where the percentages are of those energies' mean size. By rev-vdW-DF2's static energies this ending would take up more Si even at the film's Si-poor limit, so a lone fragment here binds to a face that would probably be partly covered. The solid TiSi2 of a cycle's reactions is the usual form, against which this one's static energy is -0.015 eV an atom in rev-vdW-DF2. The film is taken to be this form of the crystal, though it may grow in another, or be amorphous.", "method": "Plane-wave PAW DFT in our DFT code. rev-vdW-DF2 made the structures and vibrations, from starts that learned potentials proposed, and r²SCAN+rVV10, optB88-vdW and RPBE are single points on those structures. optB88-vdW is close kin to rev-vdW-DF2, so their agreement shows little, and RPBE has no dispersion, so it binds large fragments too weakly. A star marks what is adsorbed. Each fragment is alone in its cell on a clean face, where a film that grows is crowded and rough. Energies are electronic, with no zero-point energy unless they say so. The slab is Ti30Si60, with its lowest 50 atoms held, in a cell of 1.36 nm² by 25 Å, with a dipole correction. Its k-mesh is 2×2 shifted for structures and 3×3 for energies, which are extrapolated from a Gaussian smearing of 0.2 eV. Each energy had a search for lower electronic states. rev-vdW-DF2's also tested for a magnet, and the other methods have spin only where it found one. Wavenumbers are with the slab held still, so by the reduced mass the stretch of a bond to one of its atoms is too low, by up to about half where that atom is much the lighter. Reactants and products are each at their lowest found, and apart, from runs that aren't among those timed here. Atoms count as bonded within 1.22 times the sum of their covalent radii plus 0.1 Å, and hollows of different stacking aren't told apart.", "search": "The learned potential PET-MAD began 18 scans and 40 guesses with the bonds half made, and refined the lowest, which it also tried at 24 other places. Another learned potential climbed from 32 copies of the lowest tops. DFT tried 4 of the lowest paths, and a lower one may exist. Moves between sites and conformers are taken to be faster than the step. One calculator jumped between all these structures, which is the likely cause of any warning on its trajectory's energy.", "known_errors": ["Against 15 barriers of small molecules on Ru, Rh, Ir and NiAl, derived from measurements (three are those of functionals that match molecular beams, one of them RPBE), the mean absolute error was 0.41 eV (46% of the mean size) in rev-vdW-DF2, 0.50 (55%) in r²SCAN+rVV10, 0.35 (39%) in optB88-vdW and 0.16 (18%) in RPBE. On average rev-vdW-DF2 put the 7 from the gas 0.56 eV (77%) too low, the 5 splittings on the surface 0.29 eV (31%) too low and the 3 recombinations 0.28 eV (22%) too high. In rev-vdW-DF2, 29 differences between them of over 0.2 eV (0.87 on average) were 58% off, and 86% had the right sign. So rev-vdW-DF2 missed our pass mark (0.2 eV and 25%, with differences under 50% off and 85% right in sign). RPBE met it. Trends between faces are barely tested. No measured case had a halogen, a precursor or a large ligand, or was on Mo or a silicide.", "A random 162 steps were searched again on PET-MAD alone, about three times as hard and from another seed. In rev-vdW-DF2 its top was over 0.1 eV lower (about 14% of a typical barrier) in 24, and that much higher in 11. Only 10 of the lower ones were converged saddles that lead to the products, and those were at most 0.5 eV lower.", "As a test of the program alone, VASP made r²SCAN+rVV10 single points on the same structures for 1099 steps of smaller fragments without spin. Its barriers differed from our DFT code's by a mean 0.004 eV (0.6% of their mean size), and by at most 0.03."], "outcome": "The top is a saddle that was converged on DFT's forces, with a negative curvature along its mode. DFT relaxations from its two sides gave the structures before and after it. Those could stop at 0.05 eV/Å, so either may be a shelf and no true minimum.", "top_above_the_reactants_eV": {"rev-vdW-DF2": 0.65, "r²SCAN+rVV10": 0.73, "optB88-vdW": 0.72, "RPBE": 0.8, "range": "0.15 eV, 21% of their mean size (0.08 eV without RPBE)"}, "reaction_energy_eV": {"rev-vdW-DF2": -0.31, "r²SCAN+rVV10": -0.43, "optB88-vdW": -0.26, "RPBE": -0.17, "range": "0.26 eV, 89% of their mean size (0.17 eV without RPBE)", "signs": "agree"}, "rates": {"about": "By transition-state theory, at kT/h over the highest in free energy of the top and the two sides, with no tunnelling, diffusion or count of equivalent paths. Where two fragments meet, a constant is per site, and is to be multiplied by both coverages. The adsorbate's atoms vibrate harmonically on a rigid slab, with imaginary modes and those under 50 cm⁻¹ raised to that, which understates the entropy of what is loosely bound.", "°C": [200, 300, 400], "forward": {"rev-vdW-DF2_zero_point_change_to_the_top_eV": -0.14, "rev-vdW-DF2_prefactor_over_the_top_at_300_°C_per_s": "6.0e+12", "log10_rate_constant_per_s": {"rev-vdW-DF2": [7.4, 8.4, 9.1], "r²SCAN+rVV10": [6.5, 7.7, 8.5], "optB88-vdW": [6.6, 7.7, 8.5], "RPBE": [5.7, 7.0, 7.9], "range": [1.7, 1.4, 1.2], "range_without_RPBE": [0.9, 0.7, 0.6]}}, "backward": {"rev-vdW-DF2_zero_point_change_to_the_top_eV": -0.04, "rev-vdW-DF2_prefactor_over_the_top_at_300_°C_per_s": "5.2e+12", "log10_rate_constant_per_s": {"rev-vdW-DF2": [2.9, 4.7, 5.9], "r²SCAN+rVV10": [0.8, 2.9, 4.4], "optB88-vdW": [2.7, 4.5, 5.7], "RPBE": [2.7, 4.5, 5.7], "range": [2.1, 1.8, 1.5], "range_without_RPBE": [2.1, 1.8, 1.5]}}}, "in_rev-vdW-DF2": {"apart": {"CH3CH2CH*": "C to 1 Si and 1 Ti", "CH3CH2C*": "C to 2 Si and 2 Ti", "H*": "H to 1 Si"}, "along_the_path": {"before": {"eV_against_the_top_on_the_structures_mesh": -0.47, "parting_C1–H2_Å": 1.15, "bonded": "C to 1 Si and 2 Ti; H to 1 Ti"}, "top": {"eV_against_the_top_on_the_structures_mesh": 0.0, "parting_C1–H2_Å": 1.63, "bonded": "C to 1 Si and 2 Ti; H to 1 Si and 1 Ti"}, "after": {"eV_against_the_top_on_the_structures_mesh": -0.25, "parting_C1–H2_Å": 2.5, "bonded": "C to 1 Si and 2 Ti; H to 1 Si and 1 Ti"}}, "at_the_top": {"bonds_to_the_slab_Å": {"C1–Si(s)": [1.85], "C1–Ti(s)": [2.25, 2.26], "H2–Si(s)": [1.8], "H2–Ti(s)": [1.84]}, "own_bonds_Å": {"C1–C3": 1.52, "C3–H4": 1.1, "C3–H5": 1.11, "C3–C6": 1.53, "C6–H7": 1.1, "C6–H8": 1.1, "C6–H9": 1.1}, "bader_charge_e": -1.49, "bader_charges_e": {"C1": -1.29, "H2": -0.26, "C3": 0.07, "H4": -0.0, "H5": -0.01, "C6": 0.02, "H7": -0.01, "H8": -0.01, "H9": -0.0}, "work_function_eV": {"clean": 4.95, "with_it": 4.71}, "d_band_centre_of_the_bonded_atoms_when_clean_eV": 1.01, "largest_move_of_a_slab_atom_Å": 0.21, "wavenumbers_cm-1": "889i 53 91 173 198 245 314 479 534 764 822 900 1027 1045 1061 1233 1270 1354 1411 1436 1440 1484 2880 2918 2925 2989 3005", "structure_Å": "C1 0.00 0.00 0.54; H2 -1.62 -0.17 0.39; C3 -0.08 -0.47 1.99; H4 0.89 -0.90 2.30; H5 -0.81 -1.31 2.05; C6 -0.49 0.63 2.97; H7 0.25 1.45 2.98; H8 -1.46 1.06 2.69; H9 -0.57 0.24 4.00; Ti(s) -1.31 1.00 -1.00; Ti(s) 1.20 -1.17 -0.96; Si(s) 1.13 1.38 0.07; Si(s) -3.06 -0.91 -0.39"}}, "run_times": ["a search for a fragment's poses with the learned potential PET-MAD (99 atoms): 555 s on 16 vCPUs (Intel Xeon).", "a search for a step's saddles with the learned potential PET-MAD (99 atoms): 605 s on 16 vCPUs (Intel Xeon).", "rev-vdW-DF2 search for a saddle and its ends in our DFT code, with the learned potential PET-MAD choosing the steps, 2 runs (99 atoms): 375 to 916 s each on 16 vCPUs (AMD EPYC, Intel Xeon).", "rev-vdW-DF2 relaxation of a slab in our DFT code (90 atoms): 52 s on 16 vCPUs (Intel Xeon).", "rev-vdW-DF2 single point on a slab in our DFT code, with a search for lower electronic states, 3 runs (90 to 99 atoms): 31 to 292 s each on 16 vCPUs (AMD EPYC, Intel Xeon).", "r²SCAN+rVV10 single point on a slab in our DFT code, with a search for lower electronic states, 2 runs (90 to 99 atoms): 119 to 228 s each on 16 vCPUs (AMD EPYC, Intel Xeon).", "optB88-vdW single point on a slab in our DFT code, with a search for lower electronic states, 2 runs (90 to 99 atoms): 33 to 72 s each on 16 vCPUs (AMD EPYC).", "RPBE single point on a slab in our DFT code, with a search for lower electronic states, 2 runs (90 to 99 atoms): 44 to 70 s each on 16 vCPUs (AMD EPYC, Intel Xeon).", "searches for saddles and their ends with a learned potential, and not DFT (99 atoms): 16 s on one shared H100.", "rev-vdW-DF2 force constants of an adsorbate by finite differences in our DFT code, 2 runs (99 atoms): 778 to 1,332 s each on 16 vCPUs (Intel Xeon)."]}